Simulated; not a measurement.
{"formula": "LiTl2TbCl6", "space_group": "P2_1/c", "property": "refractive index and optical absorption", "method": {"name": "r²SCAN+rVV10 by independent particles, moved to HSE06's gap, without excitons, local fields, phonons or spin–orbit coupling", "program": "our DFT code", "known_error": "We have no test with 4f electrons held in the core, and in our tests on 54 other crystals with direct gaps over 1.2 eV, it missed the refractive index measured below the gap by 3% on average."}, "notes": ["The 4f electrons of Tb are held in the core, so every transition from or to them is missing, and the real crystal can absorb light below these onsets.", "The onsets share the error of HSE06's gap. In our tests on ten halides of Tl or Pb, HSE06 without spin–orbit coupling missed the measured gap by 0.3 eV on average, either way.", "In our tests on five halides of Tl or Pb, HSE06's gap with the coupling was 0.4 to 1.0 eV narrower than the measured one.", "The remaining notes are on the crystal's structure and ground state.", "Tb is calculated as trivalent, with its 4f electrons held in the core, so their moment and levels are left out. Its PAW file is pslibrary's, regenerated with an added f projector that was set by agreement with VASP.", "The gap in r²SCAN+rVV10 is usually too narrow, but the 4f levels that are left out, above all Pr's and Tb's, can really lie inside a wide gap, and make the real one narrower still.", "With spin–orbit coupling a gap in r²SCAN+rVV10 is usually too narrow, so it needn't be nearer the real one than the gap without.", "The ground state's values with spin–orbit coupling are our DFT code's without it, plus the changes that VASP finds in r²SCAN, since our DFT code can't add it with our PAW files that hold 4f electrons in the core."], "caution": "Some of these results are doubtful; see the notes after them.", "structure": {"cell": {"a": 7.118, "b": 7.225, "c": 12.419, "beta": 124.73}, "sites": [["Li", "2a", 0, 0, 0], ["Tl", "4e", 0.2378, 0.0471, 0.7484], ["Tb", "2d", 0.5, 0, 0.5], ["Cl", "4e", 0.1709, 0.2121, 0.4684], ["Cl", "4e", 0.258, 0.704, 0.4692], ["Cl", "4e", 0.3081, 0.0059, 0.2456]], "relaxed_in": "r²SCAN+rVV10", "starting_structure": "a calculated one from the Alexandria database"}, "values": {"refractive_index_at_long_wavelengths": 1.92, "electronic_permittivity": 3.69, "refractive_index_at_589_nm": 1.97, "birefringence_at_long_wavelengths": 0.008, "birefringence_at_589_nm": 0.009, "abbe_number": 28, "onset_of_direct_absorption_at_1_per_μm_eV": 5.35, "onset_above_band_gap_eV": 0.19, "onset_of_direct_absorption_at_10_per_μm_eV": 5.46, "direct_absorption_at_589_nm_per_μm": 0, "efficiency_of_an_ideal_solar_cell_0.5_μm_thick_by_direct_absorption_percent": 0.0}, "ground_state": {"method": "r²SCAN+rVV10", "program": "our DFT code", "energy_above_hull_meV_per_atom": 21, "magnetic_order_without_4f_moments": "none"}, "notes_on_the_results": {"notes": ["Every transition is moved up by 0.59 eV, which makes the least direct gap 5.33 eV, as in HSE06. The band gap in HSE06 is 5.16 eV, and without phonons nothing is absorbed between the two.", "The transition across r²SCAN+rVV10's least direct gap, at Γ, is allowed: its Kane energy 2|p|²/m is 2.07 eV, as a mean over polarisations.", "The polarisations' onsets lie close together: their spread, from where one reaches 1 per μm to where all do, is 0.03 eV.", "Up to 12 eV, the mean ε₂, smoothed by 0.1 eV, has peaks of 8.7 at 6.8 eV, 3.7 at 9.5 eV and 3.3 at 11.0 eV.", "Spin–orbit coupling, which is left out, narrows the least direct gap by an estimated 0.29 eV, and may move the onsets by as much.", "The remaining notes are on the crystal's structure and ground state.", "The ground state's band edges weren't searched for again with spin–orbit coupling, so its gap with that may be too wide."]}, "run_times": {"this_property": ["Our DFT code, HSE06 single point with band energies (20 atoms, 12 k-points, bands at 8 k-points): 4.6 min on 16 vCPUs (Intel Xeon).", "Our DFT code, r²SCAN+rVV10 single point with independent-particle optics (20 atoms, 36 k-points, 18-point k-mesh for the optics, 187 bands, k·p interpolation between the k-points): 54 s on 16 vCPUs (Intel Xeon).", "Our DFT code, r²SCAN+rVV10 single point with independent-particle optics (20 atoms, 36 k-points, 1 k-point for the optics, 63 empty bands): 24 s on 16 vCPUs (Intel Xeon).", "Together these used 95 vCPU-minutes."]}}